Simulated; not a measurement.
{"material": "amorphous In₇₄Si₂₀Ga₆ oxide", "family": "amorphous oxide semiconductors", "design": {"base": "In", "second": "Si", "second_percent": 20, "third": "Ga", "third_percent": 6, "fourth": null, "fourth_percent": 0}, "nominal_atomic_percent": {"Ga": 2.31, "In": 28.46, "O": 61.54, "Si": 7.69}, "method": "One cell of this glass, which learned potentials quenched from the melt and DFT then relaxed. One cell's values scatter about the glass's. Springs kept the hot anions from pairing. So fast a quench leaves more disorder than a real glass has, and the composition may really crystallise or unmix. VASP then calculated the cells in r²SCAN+rVV10 at one k-point, without spin. A cell counts as relaxed if no force is over 0.15 eV/Å. A learned potential proposes how the ions follow a strain or a field, and directions in which it slides are pinned. That can leave one cell's modulus a fifth too high. The moduli are Voigt's averages, an upper bound. Neighbours are counted within 1.32 times the cation's usual distance to its three nearest anions, and their means are over the cations. The mean bond length averages each kind of bond's median. The formation energy is from the elements' crystals and molecules, whose runs had their own cutoff and k-meshes, with no correction. The electrons' responses are plain r²SCAN's. ε∞ is from our DFT code, by perturbation theory on a 3×3×3 mesh, with the cells as VASP had relaxed them. The ions' part of κ is VASP's, with Born charges from a finite field at one k-point. The spectrum is VASP's, of independent electrons on a 3×3×3 mesh, with the empty bands raised by HSE06's shift. Tauc's line is fitted where α is 30,000 to 200,000 per cm, and no gap is given where it ends well below the cells' lowest transitions. The index is at 633 nm, from our DFT code's ε∞, with that spectrum's dispersion.", "check_against_measurements": {"summary": "Against measurements on dense films and bulk glasses of oxides and oxynitrides, this method's mean error, and its root-mean-square error in a change, were: density 1% low and 5% (45 cases); Young's modulus 18% low and 21% (29 cases); index 1% high and 3% (34 cases); dielectric constant κ 3% low and 37% (76 cases); Tauc gap 13% low and 23% (31 cases, and 1 with no value). Over amorphous materials of all sorts, they were 1% high and 2% for 50 bond lengths, and 1% high and 13% for 53 coordination numbers. No formation energy or thermal conductivity was compared. Those cases had ε∞ from VASP's finite field at one k-point, so the index and κ with our DFT code's ε∞ haven't been compared with measurements.", "properties": {"density": {"bar": "met", "least_change_taken_as_resolved": "12%"}, "Young's modulus": {"bar": "missed, with an error in a change of 21% (23% among films), against a bar of 11% and 64% for predicting no change", "least_change_taken_as_resolved": "26%"}, "refractive index": {"bar": "missed, with an error in a change of 4.1% among films, against a bar of 3.5% and 19% for predicting no change", "least_change_taken_as_resolved": "7%"}, "dielectric constant κ": {"bar": "missed, with an error in a change of 37% (45% among films), against a bar of 15% and 90% for predicting no change", "least_change_taken_as_resolved": "57%"}, "mean bond length": {"bar": "missed, with an error in a change of 2.7% among films, against a bar of 2% and 22% for predicting no change", "least_change_taken_as_resolved": "4%"}, "mean coordination number": {"bar": "missed, with an error in a change of 13% (15% among films), against a bar of 10% and 69% for predicting no change", "least_change_taken_as_resolved": "17%"}}}, "atoms_in_the_cell": {"Ga": 2, "In": 28, "O": 61, "Si": 8}, "density_g_per_cm3": 5.817, "youngs_modulus_gpa": 86.46, "mean_coordination": 5.184, "mean_bond_length_angstrom": 2.05, "formation_energy_ev_per_atom": -2.068, "static_dielectric_constant": 12.662, "refractive_index": 1.983, "bulk_modulus_gpa": 86.035, "shear_modulus_gpa": 32.443, "electronic_dielectric_constant": 3.783, "hse06_gap_between_levels_at_gamma_ev": 2.804, "failures": [], "structure_from_the_learned_potential": {"cubic_cell_side_angstrom": 10.96, "positions_angstrom": {"Ga": [[6.42, 3.466, 0.455], [3.805, 5.176, 2.662]], "In": [[8.502, 0.5, 4.683], [8.667, 5.164, 2.531], [6.305, 0.615, 9.746], [0.215, 1.417, 6.303], [8.958, 9.756, 8.38], [4.262, 6.287, 7.103], [1.112, 5.678, 1.628], [10.62, 8.423, 2.994], [5.348, 1.383, 6.499], [4.114, 6.568, 10.442], [6.039, 7.754, 2.346], [4.785, 3.545, 8.895], [8.944, 10.906, 0.905], [8.38, 3.11, 8.346], [3.443, 1.864, 0.96], [0.441, 0.281, 10.214], [7.113, 6.394, 9.89], [0.786, 5.98, 4.828], [10.079, 7.596, 10.723], [1.479, 8.327, 8.313], [3.036, 3.886, 5.855], [9.377, 6.463, 7.545], [2.853, 9.646, 5.716], [9.717, 4.143, 10.813], [0.007, 2.296, 2.76], [5.749, 2.731, 3.432], [5.189, 9.141, 8.01], [1.219, 4.863, 8.876]], "O": [[5.896, 7.271, 0.412], [6.934, 10.247, 8.268], [8.636, 5.881, 0.5], [2.325, 2.638, 10.102], [4.808, 4.161, 6.905], [7.168, 6.393, 3.5], [3.312, 8.255, 7.25], [7.136, 3.707, 2.107], [5.136, 4.771, 4.124], [0.351, 8.002, 4.946], [5.419, 7.177, 8.707], [10.708, 0.977, 1.105], [6.327, 9.583, 3.06], [10.797, 3.922, 1.561], [10.407, 1.185, 4.333], [1.42, 2.896, 4.864], [0.857, 9.578, 6.695], [0.042, 9.213, 9.573], [7.876, 0.656, 2.63], [7.492, 4.627, 5.397], [5.215, 2.178, 10.667], [9.234, 0.321, 9.785], [6.743, 1.615, 4.972], [1.549, 7.878, 2.067], [1.778, 3.246, 7.533], [3.813, 1.734, 8.096], [2.907, 9.391, 3.739], [4.7, 10.403, 6.417], [8.015, 5.185, 8.365], [9.353, 8.362, 6.767], [9.657, 10.824, 6.551], [3.083, 5.608, 0.951], [7.99, 2.941, 10.473], [10.014, 5.276, 5.863], [9.389, 3.678, 3.86], [2.436, 5.803, 6.083], [3.849, 9.113, 1.296], [2.449, 0.006, 0.054], [8.609, 7.768, 9.263], [9.59, 8.922, 1.283], [2.084, 5.076, 3.415], [5.814, 6.774, 5.785], [5.188, 0.97, 2.263], [2.774, 8.337, 10.051], [1.147, 0.92, 8.324], [5.727, 4.787, 10.295], [0.34, 5.904, 10.647], [4.09, 7.134, 2.94], [9.244, 2.785, 6.417], [6.851, 10.611, 0.585], [6.494, 2.142, 8.17], [2.019, 0.56, 5.349], [3.276, 5.333, 8.921], [2.167, 1.616, 2.71], [4.634, 10.154, 9.83], [0.431, 6.584, 8.018], [4.356, 3.497, 1.977], [9.583, 9.603, 4.394], [3.966, 2.197, 4.777], [10.416, 6.311, 2.949], [10.416, 3.626, 8.99]], "Si": [[3.039, 8.371, 2.545], [9.031, 4.046, 5.38], [6.43, 10.908, 2.167], [2.445, 1.709, 4.302], [10.409, 9.207, 5.822], [6.366, 5.672, 4.782], [3.41, 9.664, 10.778], [2.291, 2.066, 8.571]]}}, "structure_relaxed_by_dft": {"cubic_cell_side_angstrom": 10.915, "positions_angstrom": {"Ga": [[6.366, 3.45, 0.483], [3.803, 5.168, 2.65]], "In": [[8.449, 0.467, 4.651], [8.642, 5.157, 2.543], [6.278, 0.587, 9.694], [0.213, 1.414, 6.27], [8.931, 9.712, 8.342], [4.225, 6.241, 7.102], [1.105, 5.671, 1.63], [10.601, 8.449, 2.962], [5.312, 1.372, 6.465], [4.098, 6.541, 10.406], [6.04, 7.738, 2.368], [4.762, 3.513, 8.854], [8.886, 0.015, 0.873], [8.376, 3.002, 8.359], [3.44, 1.848, 0.946], [0.426, 0.304, 10.163], [7.082, 6.366, 9.868], [0.764, 5.997, 4.821], [10.031, 7.575, 10.698], [1.457, 8.275, 8.291], [3.012, 3.897, 5.735], [9.32, 6.418, 7.53], [2.812, 9.576, 5.689], [9.67, 4.14, 10.773], [0.017, 2.307, 2.776], [5.734, 2.718, 3.43], [5.19, 9.08, 7.919], [1.216, 4.803, 8.832]], "O": [[5.876, 7.222, 0.449], [6.915, 10.185, 8.21], [8.603, 5.884, 0.523], [2.336, 2.669, 10.014], [4.764, 4.114, 6.857], [7.151, 6.373, 3.529], [3.291, 8.208, 7.225], [7.101, 3.722, 2.132], [5.098, 4.765, 4.132], [0.418, 8.037, 4.903], [5.406, 7.138, 8.682], [10.66, 1.022, 1.083], [6.331, 9.562, 3.099], [10.745, 3.935, 1.58], [10.357, 1.139, 4.305], [1.4, 2.865, 4.761], [0.846, 9.546, 6.701], [0.014, 9.192, 9.536], [7.822, 0.705, 2.603], [7.442, 4.588, 5.413], [5.187, 2.147, 10.617], [9.163, 0.389, 9.698], [6.727, 1.617, 4.966], [1.555, 7.872, 2.032], [1.775, 3.205, 7.43], [3.81, 1.683, 8.052], [2.908, 9.415, 3.699], [4.679, 10.343, 6.342], [8.038, 5.098, 8.415], [9.322, 8.3, 6.73], [9.612, 10.771, 6.522], [3.063, 5.589, 0.95], [7.962, 2.897, 10.493], [9.955, 5.263, 5.838], [9.345, 3.651, 3.858], [2.408, 5.798, 6.071], [3.863, 9.102, 1.275], [2.438, 0.02, 0.029], [8.567, 7.732, 9.227], [9.557, 8.948, 1.263], [2.086, 5.074, 3.428], [5.789, 6.763, 5.806], [5.139, 0.958, 2.258], [2.737, 8.294, 10.023], [1.141, 0.901, 8.282], [5.692, 4.764, 10.253], [0.334, 5.877, 10.595], [4.079, 7.13, 2.934], [9.232, 2.76, 6.413], [6.806, 10.532, 0.585], [6.472, 2.117, 8.134], [2.014, 0.551, 5.344], [3.254, 5.306, 8.886], [2.167, 1.565, 2.661], [4.611, 10.095, 9.74], [0.427, 6.526, 7.972], [4.366, 3.493, 1.949], [9.498, 9.529, 4.376], [3.956, 2.177, 4.729], [10.375, 6.331, 2.953], [10.413, 3.521, 8.988]], "Si": [[3.042, 8.37, 2.521], [8.984, 4.013, 5.38], [6.392, 10.865, 2.164], [2.445, 1.661, 4.255], [10.361, 9.183, 5.803], [6.335, 5.654, 4.801], [3.397, 9.629, 10.71], [2.288, 2.048, 8.496]]}}, "run_times": ["r²SCAN response to a field in our DFT code, 4 runs (99 to 101 atoms): 26 to 29 s each on one H100."]}